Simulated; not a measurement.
{"formula": "Li3La2AlSn4", "space_group": "P-4m2", "property": "relaxed structure and formation energy", "method": {"name": "r²SCAN", "program": "dft", "known_error": "On alloys and other crystals with few anions or none in our tests, it missed measured formation enthalpies by 0.05 eV per atom and volumes by 1.5% on average. Its competing phases and elements may have used any of our builds. Put on one zero, their energies agreed within 0.13 meV per atom in nine of ten, but about one magnetic run in fifty ended in another state."}, "notes": ["A learned potential took the relaxation's first steps, and DFT finished it. No distortion of lower symmetry was looked for, except any that an order of spins or orbitals brings, so the crystal may be unstable against one.", "The values with spin–orbit coupling rest on a further run, with no atom moved. All the others leave it out.", "The hull is built from a list of measured and predicted phases of these elements, in the same method. Most of those were relaxed by a learned potential and then loosely by DFT, which in a few left the potential's cell as it was.", "The states at the Fermi level are averaged over about 0.1 eV.", "A label such as Li1 counts that element's sites, in the structure's order.", "Our list of phases has no other structure of this formula, so none was compared.", "r²SCAN puts grey tin, the reference for Sn, about 0.1 eV per atom too far below white tin, the metal (against the real difference in Mehl et al., arXiv:2010.07168). So a metal's formation energy can be about 0.1 eV too high for each Sn atom, as our fit to measured intermetallics also finds, with a wide scatter. That changes its energy above the hull only where elemental Sn is a competing phase."], "values": {"formation_energy_eV_per_atom": -0.653, "energy_above_hull_meV_per_atom": 0, "cohesive_energy_eV_per_atom": 3.58, "band_gap_eV": 0.0, "states_at_fermi_level_per_eV_per_atom": 0.09, "unenhanced_sommerfeld_coefficient_mJ_per_K2_per_mol_of_atoms": 0.21, "density_g_per_cm3": 5.69, "volume_Å3_per_atom": 23.36, "magnetic_order": "none", "formation_energy_with_spin_orbit_eV_per_atom": -0.655, "band_gap_with_spin_orbit_eV": 0.0, "states_at_fermi_level_with_spin_orbit_per_eV_per_atom": 0.09, "dimensions_of_bonding": 3, "is_polar": false, "nearest_neighbours_Å": {"Li–Sn": 2.59, "Al–Sn": 2.79, "Li–La": 3.43}, "neighbours": {"Li1": "4 Sn at 2.79 Å, 4 Al at 3.19 Å and 4 La at 3.72 Å", "Li2": "5 Sn (1 at 2.59 and 4 at 2.71 Å) and 4 La at 3.43 Å", "La": "6 Li (4 at 3.43 and 2 at 3.72 Å), 8 Sn (4 at 3.45 and 4 at 3.58 Å) and 2 Al at 3.72 Å", "Al": "4 Sn at 2.79 Å, 4 Li at 3.19 Å and 4 La at 3.72 Å", "Sn1 and Sn2": "4 Li at 2.71 Å, 4 Sn at 3.19 Å and 4 La at 3.58 Å [distorted cuboctahedron]", "Sn3": "3 Li (1 at 2.59 and 2 at 2.79 Å), 2 Al at 2.79 Å and 4 La at 3.45 Å"}, "lowest_mixture_of_other_formulas": [{"formula": "LiLaSn2", "space_group": "Cmcm", "share_of_atoms": 0.705, "formation_energy_eV_per_atom": -0.715, "structure_is_from": "the Materials Project"}, {"formula": "Li13Sn5", "space_group": "P-3m1", "share_of_atoms": 0.171, "formation_energy_eV_per_atom": -0.439, "structure_is_from": "the Materials Project"}, {"formula": "La3Al11", "space_group": "Immm", "share_of_atoms": 0.111, "formation_energy_eV_per_atom": -0.414, "structure_is_from": "the Materials Project"}, {"formula": "Al", "share_of_atoms": 0.013}], "energy_above_that_mixture_meV_per_atom": -28}, "structure": {"cell": {"a": 4.512, "c": 11.472}, "sites": [["Li", "1a", 0, 0, 0], ["Li", "2g", 0, 0.5, 0.3686], ["La", "2g", 0, 0.5, 0.7419], ["Al", "1b", 0.5, 0.5, 0], ["Sn", "1c", 0.5, 0.5, 0.5], ["Sn", "1d", 0, 0, 0.5], ["Sn", "2g", 0, 0.5, 0.1429]], "relaxed_in": "r²SCAN", "before_relaxation": {"source": "a calculated one from the Alexandria database", "space_group": "P-4m2", "cell": {"a": 4.532, "c": 11.42}, "sites": [["Li", "1a", 0, 0, 0], ["Li", "2g", 0, 0.5, 0.3696], ["La", "2g", 0, 0.5, 0.7429], ["Al", "1b", 0.5, 0.5, 0], ["Sn", "1c", 0.5, 0.5, 0.5], ["Sn", "1d", 0, 0, 0.5], ["Sn", "2g", 0, 0.5, 0.1436]]}}, "notes_on_the_results": {"notes": ["The formation energy is relative to bcc Li, double hcp La, fcc Al and grey Sn.", "The relaxed crystal is itself among the listed phases, one from Alexandria.", "No moments survive from a start with parallel spins.", "It has no gap, as the valence and conduction bands overlap, by at least 0.36 eV.", "With spin–orbit coupling it has no gap, as the valence and conduction bands overlap by at least 0.32 eV. Without it there is none, as they overlap by at least 0.36 eV. The two overlaps come from different k-points, so a change in them needn't all be the coupling's."]}, "run_times": {"relaxation_and_ground_state": ["The learned potential PET-MAD, first guess at the structure, which DFT may not use (10 atoms): 8 s on 4 vCPUs (Intel Xeon).", "r²SCAN single point, 4 runs (10 atoms): from 5 s (128 k-points, light settings) to 10 s (384 k-points) on 4 vCPUs (AMD EPYC), summing to 31 s.", "r²SCAN relaxation (10 atoms, 192 k-points, 6 steps): 10 s on 16 vCPUs (Intel Xeon).", "r²SCAN single point with band energies, 2 runs (10 atoms, 196 k-points): 17 s (bands at 330 k-points) and 19 s (bands at 111 k-points) on 16 vCPUs (Intel Xeon).", "r²SCAN single point with band energies, 2 runs (10 atoms, 196 k-points): 8 s (bands at 8 k-points) and 13 s (bands at 56 k-points) on 4 vCPUs (AMD EPYC).", "r²SCAN single point with density of states (10 atoms, 147 k-points, 1,176-point k-mesh for the density of states): 21 s on 16 vCPUs (Intel Xeon).", "r²SCAN+SOC single point with density of states (10 atoms, 147 k-points, 1,176-point k-mesh for the density of states): 34 s on 16 vCPUs (Intel Xeon).", "r²SCAN+SOC single point with band energies (10 atoms, 147 k-points, bands at 10 k-points): 13 s on 16 vCPUs (Intel Xeon).", "Together these used 34 vCPU-minutes."]}}